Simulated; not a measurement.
{"formula": "SiC", "space_group": "F-43m", "property": "Pockels effect", "method": {"name": "r²SCAN perturbation theory for χ⁽²⁾, the Raman tensors, the Born charges and the vibrations at Γ, in a clamped cell at 0 K and at low optical frequency", "program": "The DFT code, with our own scripts for combining those by Veithen, Gonze and Ghosez's formula", "known_error": "In our tests on ten bulk crystals with gaps over 1.5 eV in r²SCAN, a main entry was typically 16% from the measured one and 0.6 to 1.3 times it, but three or four times off against films of AlN and GaN, and other entries were rougher."}, "notes": ["r is in Voigt's notation, with x, y and z along a, b and c. Symmetry gives the entries that aren't listed, and all change sign in the inverted crystal.", "Each largest value is over all polarisations of the light and directions of the field. The field's sense, which isn't given, is the one that makes r positive, and its parts' signs follow that.", "A field E changes the refractive index n by −n³rE/2.", "A direction in square brackets is a lattice vector's.", "The remaining notes are on the crystal's structure and ground state.", "The gap in r²SCAN is typically 20 to 30% too narrow, by our tests."], "caution": "The crystal's structure or ground state is in some doubt; see the notes after the results.", "values": {"largest_r_pm_per_V": 0.55, "largest_n3r_pm_per_V": 9.23, "largest_n3r_over_the_permittivity_along_the_field_pm_per_V": 0.94, "of_the_largest_r": {"light_polarised": "along [111]", "field": "along [111]", "electrons_part_pm_per_V": 1.03, "ions_part_pm_per_V": -0.47, "clamped_permittivity_along_the_field": 9.8, "vibrations_that_give_most": [{"frequency_cm-1": 799, "part_pm_per_V": -0.47, "kinetic_energy": "70% on C and 30% on Si"}]}, "r_pm_per_V": {"r41": -0.48}, "electrons_parts_pm_per_V": {"r41": -0.89}, "ions_parts_pm_per_V": {"r41": 0.41}, "refractive_index": 2.554}, "measured": ["Measured: refractive index 2.6264 (cubic, at 691 nm, 300 K, high purity, defect free).", "Measured: refractive index 2.65 (cubic, at 589 nm).", "Measured: refractive index 2.66 (beta, at 568 nm)."], "structure": {"cell": {"a": 4.356}, "sites": [["Si", "4a", 0, 0, 0], ["C", "4c", 0.25, 0.25, 0.25]], "relaxed_in": "r²SCAN", "starting_structure": "a measured one from the Crystallography Open Database"}, "ground_state": {"method": "r²SCAN", "program": "dft", "energy_above_hull_meV_per_atom": 0, "magnetic_order": "none"}, "notes_on_the_results": {"notes": ["The electrons' response keeps r²SCAN's own gap, which is about 2.2 eV on its k-mesh, though a mesh can miss the band edges. The cell is clamped, as above its acoustic resonances, so the part that a piezoelectric strain adds is left out.", "The product n³r is largest for about the same light and field as r.", "The ratio of n³r to the clamped permittivity along the field is largest for about the same light and field as r.", "The remaining notes are on the crystal's structure and ground state.", "One structure of this formula that might lie lower, SiC (space group R3m, with 98 atoms in its primitive cell), went uncalculated, so the energy above the hull may be too low."]}, "run_times": {"this_property": ["r²SCAN DFPT Raman tensors and χ⁽²⁾ with their ground state (2 atoms, 5×5×5 k-mesh, 12×12×12 k-mesh for the field's response in a reduced basis): 46 s on 16 vCPUs (Intel Xeon).", "r²SCAN DFPT Γ-point phonons, permittivity and Born charges with their ground state (2 atoms, 432 k-points, 576-point k-mesh for the field's response in a reduced basis): 23 s on 4 vCPUs (Intel Xeon).", "Together these used 14 vCPU-minutes."]}}